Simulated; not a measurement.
{"series": "Cl adatoms on faces of Pd", "what_changes": "the face", "about": "These values are gathered from the members' own records, and the series may have further members that aren't given here. A pair of members is compared in the methods that have both. The methods disagree on it if two put it in opposite orders, each by more than any stated margin, and it's otherwise too close to tell if one is within that margin. Signs are counted likewise. A percentage is null where the mean size is within the margin. Agreement between methods doesn't show that they're right.", "quantities": [{"quantity": "barrier for hopping, in the easiest direction, in eV", "methods_and_checks": ["Plane-wave PAW in the DFT code. Sites and paths were searched on a learned potential that was corrected to each member's first method, and were converged in every semilocal one, while any hybrid's values are single points. A barrier for hopping is the highest saddle on the lowest route that was found from the adatom's lowest site to a copy of it, less that site's energy. On flat faces, mostly of metals, r²SCAN+rVV10's barriers have a median error of 26% against 87 measurements, which misses our mark of 20%."], "members": [{"member": "Pd(100)", "note": "Its own record lists a doubt.", "PBEsol": 0.245, "r²SCAN+rVV10": 0.202, "RPBE": 0.064}, {"member": "Pd(111)", "note": "Its own record lists a doubt.", "PBEsol": 0.215, "r²SCAN+rVV10": 0.182, "RPBE": 0.133}], "agreement": {"margin": 0.02, "all methods": {"on_each_member's_sign": {"agree": 2, "disagree": 0}, "on_each_pair's_order": {"agree": 0, "disagree": 1}}, "r²SCAN+rVV10 against PBEsol": {"on_each_member's_sign": {"agree": 2, "disagree": 0}, "on_each_pair's_order": {"agree": 0, "disagree": 0, "too_close_to_tell": 1}, "mean_difference": -0.038, "mean_absolute_difference_as_percent_of_the_mean_size": 16.5, "mean_absolute_difference_in_changes_between_members_as_percent_of_their_mean_size": 33.3}, "RPBE against PBEsol": {"on_each_member's_sign": {"agree": 2, "disagree": 0}, "on_each_pair's_order": {"agree": 0, "disagree": 1}, "mean_difference": -0.132, "mean_absolute_difference_as_percent_of_the_mean_size": 57.2, "mean_absolute_difference_in_changes_between_members_as_percent_of_their_mean_size": 330.0}}}, {"quantity": "adsorption energy, in eV", "methods_and_checks": ["Plane-wave PAW in the DFT code. Sites and paths were searched on a learned potential that was corrected to each member's first method, and were converged in every semilocal one, while any hybrid's values are single points. An adsorption energy is from the clean slab and the free atom, and is negative where the atom binds. Against 26 measured adsorption energies of metal atoms, nearly all on metals, r²SCAN+rVV10's median error is 26% (0.53 eV; always guessing the measured median gives 15%), and it binds too strongly in 21. That misses our mark of 10%."], "members": [{"member": "Pd(100)", "note": "Its own record lists a doubt.", "PBEsol": -3.809, "r²SCAN+rVV10": -3.716, "RPBE": -2.897}, {"member": "Pd(111)", "note": "Its own record lists a doubt.", "PBEsol": -3.568, "r²SCAN+rVV10": -3.461, "RPBE": -2.75}], "agreement": {"margin": 0.02, "all methods": {"on_each_member's_sign": {"agree": 2, "disagree": 0}, "on_each_pair's_order": {"agree": 1, "disagree": 0}}, "r²SCAN+rVV10 against PBEsol": {"on_each_member's_sign": {"agree": 2, "disagree": 0}, "on_each_pair's_order": {"agree": 1, "disagree": 0}, "mean_difference": 0.1, "mean_absolute_difference_as_percent_of_the_mean_size": 2.7, "mean_absolute_difference_in_changes_between_members_as_percent_of_their_mean_size": 5.8}, "RPBE against PBEsol": {"on_each_member's_sign": {"agree": 2, "disagree": 0}, "on_each_pair's_order": {"agree": 1, "disagree": 0}, "mean_difference": 0.865, "mean_absolute_difference_as_percent_of_the_mean_size": 23.5, "mean_absolute_difference_in_changes_between_members_as_percent_of_their_mean_size": 39.0}}}]}